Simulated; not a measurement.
{"formula": "ScHfNi2Sb2", "space_group": "I-42d", "property": "band gap", "method": {"name": "HSE06, without phonons or spin–orbit coupling, but for the values that name the coupling", "program": "dft", "known_error": "In our tests HSE06 closed several narrow gaps, of up to 0.3 eV, and an optical one of 0.75 eV. A zero can also be false where the real crystal has a lower symmetry."}, "values": {"band_gap_eV": 0.0, "band_gap_with_spin_orbit_eV": 0.0}, "structure": {"cell": {"a": 6.073, "c": 12.15}, "sites": [["Sc", "4a", 0, 0, 0], ["Hf", "4b", 0, 0, 0.5], ["Ni", "8d", 0.2581, 0.25, 0.125], ["Sb", "8c", 0, 0, 0.2479]], "relaxed_in": "r²SCAN", "starting_structure": "a guess, made by putting other elements into another crystal's structure, and relaxing or resizing it with learned potentials"}, "ground_state": {"method": "r²SCAN", "program": "dft", "energy_above_hull_meV_per_atom": 14, "band_gap_eV": 0.0, "band_gap_with_spin_orbit_eV": 0.0, "magnetic_order": "none"}, "notes_on_the_results": {"notes": ["When HSE06 is made self-consistent with spin–orbit coupling, there is still no gap."]}, "run_times": {"this_property": ["HSE06 single point with band energies (12 atoms, 75 k-points, bands at 5 k-points): 42 s on 16 vCPUs (AMD EPYC).", "r²SCAN+SOC single point with band energies (12 atoms, 147 k-points, with a search for the band edges over many further k-points): 29 s on 16 vCPUs (AMD EPYC).", "HSE06+SOC single point with band energies (12 atoms, 75 k-points, bands at 3 k-points): 5.9 min on 32 vCPUs (Intel Xeon).", "Together these used 3.5 vCPU-hours."]}}